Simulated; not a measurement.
{"formula": "Ba3In2O5Te", "space_group": "P4/mmm", "property": "refractive index and optical absorption", "method": {"name": "r²SCAN by independent particles, moved to HSE06's gap, without excitons, local fields, phonons or spin–orbit coupling", "program": "dft", "known_error": "In our tests on 54 crystals with direct gaps over 1.2 eV, it missed the refractive index measured below the gap by 3% on average, while Abbe numbers were about a quarter too high, and absorption near the edge was often only half the measured."}, "notes": ["The remaining notes are on the crystal's structure and ground state.", "The gap of an oxide of Zn, Cd, In or tetravalent Sn in r²SCAN is often half the real one.", "With spin–orbit coupling a gap in r²SCAN is usually too narrow, so it needn't be nearer the real one than the gap without."], "caution": "Some of these results are doubtful; see the notes after them.", "structure": {"cell": {"a": 4.266, "c": 11.963}, "sites": [["Ba", "1a", 0, 0, 0], ["Ba", "2g", 0, 0, 0.3347], ["In", "2h", 0.5, 0.5, 0.1727], ["O", "1c", 0.5, 0.5, 0], ["O", "4i", 0, 0.5, 0.1942], ["Te", "1d", 0.5, 0.5, 0.5]], "relaxed_in": "r²SCAN", "starting_structure": "a calculated one, made by putting other elements into a structure from the Materials Project or the Crystallography Open Database and relaxing it with the learned potential PET-OMat"}, "values": {"refractive_index_at_long_wavelengths": 2.24, "electronic_permittivity": 5.03, "refractive_index_at_589_nm": 2.41, "refractive_index_at_589_nm_by_polarisation": {"across c": 2.32, "along c": 2.6}, "birefringence_at_long_wavelengths": 0.071, "birefringence_at_589_nm": 0.281, "abbe_number": null, "onset_of_direct_absorption_at_1_per_μm_eV": 2.0, "onset_above_band_gap_eV": 1.3, "onset_of_direct_absorption_at_10_per_μm_eV": 3.56, "direct_absorption_at_589_nm_per_μm": 1.7, "efficiency_of_an_ideal_solar_cell_0.5_μm_thick_by_direct_absorption_percent": 8.5}, "ground_state": {"method": "r²SCAN", "program": "dft", "energy_above_hull_meV_per_atom": 0, "magnetic_order": "none"}, "notes_on_the_results": {"notes": ["Every transition is moved up by 0.45 eV, which makes the least direct gap 0.70 eV, as in HSE06. That is also its band gap.", "The transition across r²SCAN's least direct gap, at Γ, is weak: its Kane energy 2|p|²/m is 0.12 eV, as a mean over polarisations (0.18 across c and 0.00 along c). That is summed over the 2 transitions within about 0.03 eV of the lowest. The first transition at that point whose mean Kane energy is 1 eV or more lies 1.25 eV higher.", "Direct absorption that is under 1 per μm, but can still matter in a thick piece, begins at the least direct gap of 0.70 eV.", "Some polarisation reaches 1 per μm at 1.96 eV, and at 2.69 eV all of them do, a spread of 0.73 eV. By axis, it is first reached at 2.69 eV across c and 1.96 eV along c.", "Up to 8 eV, the mean ε₂, smoothed, has peaks of 6.7 at 6.3 eV and 6.1 at 7.2 eV.", "Light of 589 nm lies above the direct gap, so the index there is the real part of a complex one, which we haven't tested and which can change fast with the wavelength. The mean index rises by 0.0593 from 656 to 486 nm, for an Abbe number of 23.8, which doesn't count, since the crystal absorbs at or near those wavelengths.", "Sunlight (AM1.5G) offers 60.6 mA/cm² above the band gap of 0.70 eV, of which a film 500 nm thick on a mirror, with no reflection at its front, absorbs 22.9. With only the radiative loss of a perfect absorber with that gap, a film's efficiency would be 8.5%. That is as uncertain as the absorption near the edge.", "The shift exceeds the gap that it corrects, so the strength of the absorption near the edge is uncertain. If p, d or f levels of Te form a band edge, spin–orbit coupling mixes them, which can brighten a weak or forbidden transition, though not one that parity forbids, and can shrink the spread between polarisations.", "Where absorption is strong near so narrow a direct gap, a small error in that gap changes the index greatly, even at long wavelengths. So the index, the permittivity and any birefringence may be far off.", "Spin–orbit coupling, which is left out, narrows the least direct gap by 0.28 eV, and may move the onsets by as much. The absorption at 589 nm could then be much stronger. A solar cell's efficiency could be far from this one.", "The onsets share the error of HSE06's gap. In our tests on 27 semiconductors to which it gave under 1 eV, HSE06 missed the measured gap by 0.2 eV on average."]}, "run_times": {"this_property": ["HSE06 single point with band energies, 2 runs (11 atoms, 147 k-points): 44 s (bands at 5 k-points) and 47 s (bands at 3 k-points) on 16 vCPUs (AMD EPYC).", "r²SCAN single point with independent-particle optics, 2 runs (11 atoms, 144 k-points): 11 s (1 k-point for the optics, 29 empty bands) and 4.7 min (58 empty bands) on 4 vCPUs (AMD EPYC).", "Together these used 44 vCPU-minutes."]}}